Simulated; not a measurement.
{"formula": "Ba2DySbO6", "space_group": "Fm-3m", "property": "electronic permittivity and Born charges", "method": {"name": "HSE06 perturbation theory, with the ions held, on the structure from r²SCAN", "program": "our DFT code", "known_error": "In our tests of HSE06 on 19 crystals without moments, the electronic permittivity was typically 2% from the measured one, and at worst 35% too low, but no tested crystal had 4f in the core."}, "notes": ["The indices and the reflectance, at normal incidence, hold well below the gap and above the vibrations, and the polarisability is by Clausius and Mossotti's relation.", "Tensors have x along a and y in the plane of a and b, and a Born tensor is that of the atom at its site's listed position, with a row for each direction of the field.", "The structure's stability wasn't tested in HSE06.", "The values leave out spin–orbit coupling.", "The remaining notes are on the crystal's structure and ground state.", "Dy is calculated as trivalent, with its 4f electrons held in the core, so their moment and levels are left out. Its PAW file is pslibrary's, regenerated with an added f projector that was set by agreement with VASP.", "The gap in r²SCAN is usually too narrow, but the 4f levels that are left out, above all Pr's and Tb's, can really lie inside a wide gap, and make the real one narrower still.", "The ground state's values with spin–orbit coupling are our DFT code's without it, plus the changes that VASP finds in r²SCAN, since our DFT code can't add it with our PAW files that hold 4f electrons in the core."], "structure": {"cell": {"a": 8.434}, "sites": [["Ba", "8c", 0.25, 0.25, 0.25], ["Dy", "4a", 0, 0, 0], ["Sb", "4b", 0.5, 0.5, 0.5], ["O", "24e", 0.2639, 0, 0]], "relaxed_in": "r²SCAN", "starting_structure": "a measured one from the Crystallography Open Database"}, "values": {"electronic_permittivity": 3.82, "refractive_index": 1.95, "principal_refractive_indices": [1.955, 1.955, 1.955], "birefringence": 0.0, "reflectance_below_the_gap": 0.104, "electronic_polarisability_Å3_per_formula_unit": 17.4, "electronic_permittivity_tensor": [[3.82, 0, 0], [0, 3.82, 0], [0, 0, 3.82]], "born_charges_e": [{"site": "Ba", "mean": 2.73}, {"site": "Dy", "mean": 4.25}, {"site": "Sb", "mean": 4.94}, {"site": "O", "mean": -2.44, "tensor": [[-3.38, 0, 0], [0, -1.97, 0], [0, 0, -1.97]]}]}, "ground_state": {"method": "r²SCAN", "program": "our DFT code", "energy_above_hull_meV_per_atom": 0, "magnetic_order_without_4f_moments": "none"}, "run_times": {"this_property": ["Our DFT code, HSE06 single point (10 atoms, 16 k-points): 16 s on 16 vCPUs (Intel Xeon).", "Our DFT code, HSE06 DFPT permittivity and Born charges with their ground state (10 atoms, 16 k-points, 32-point k-mesh for the field's response in a reduced basis, 384-point k-mesh for the sum of the electric susceptibility, 2×2×2 k-mesh for the exact exchange in that response): 4.0 min on 16 vCPUs (Intel Xeon).", "Together these used 69 vCPU-minutes."]}}